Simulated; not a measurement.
{"formula": "Ba4Cu", "space_group": "I4/m", "property": "Bader charges", "method": {"name": "r²SCAN, with Bader's analysis of the density", "program": "our DFT code", "known_error": "In our tests on over 100 crystals, our DFT code's and VASP's mean charges of an element differed by 0.01 e in the median, and by about 0.3 e at most, in perchlorates, where our DFT code's match a calculation with all the electrons."}, "notes": ["A Bader charge is not an oxidation state: in a salt it's usually smaller, and in an alloy it also counts how the atoms share the space.", "Our own script averages the atoms' charges, and gives any maximum of the density on a bond between two like atoms of a non-metal or metalloid to those atoms.", "Electrons between the atoms, as in an electride, count as an atom's unless the density has a maximum there."], "caution": "The crystal's structure or ground state is in some doubt; see the notes after the results.", "values": {"mean_charges_e": {"Ba": 0.41, "Cu": -1.66}, "mean_basin_volumes_Å3": {"Ba": 50.8, "Cu": 44.0}}, "structure": {"cell": {"a": 10.87, "c": 4.184}, "sites": [["Ba", "8h", 0.2529, 0.4461, 0], ["Cu", "2a", 0, 0, 0]], "relaxed_in": "r²SCAN", "starting_structure": "a guess, made by putting other elements into a known structure and scaling its cell"}, "ground_state": {"method": "r²SCAN", "program": "our DFT code", "energy_above_hull_meV_per_atom": 61, "magnetic_order": "antiferromagnetic", "kind_of_order_is_decided_in_this_method": false}, "notes_on_the_results": {"notes": ["The remaining notes are on the crystal's structure and ground state.", "Another structure of this formula, one from Alexandria in space group Cmce, lies 36 meV per atom below the crystal.", "The magnetic order is undecided, since the lowest states are too close to rank with confidence. Only some starts reach its moments, and DFT often gives such a metal moments that the real one lacks, so this one's may not be real."]}, "run_times": {"this_property": ["Our DFT code, r²SCAN single point with Bader charges, 2 runs (10 atoms, 192 k-points, spin-polarised): 1.9 to 4.4 min each on 16 vCPUs (Intel Xeon)."]}}